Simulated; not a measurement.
{"formula": "La2ZrN2Se2", "space_group": "I4/mmm", "property": "infrared spectrum", "method": {"name": "r²SCAN, from the harmonic vibrations at Γ and the Born charges", "program": "dft", "known_error": "In our tests of r²SCAN on 200 measured infrared and Raman lines of 41 crystals, half of the frequencies were within 1.6% and nine in ten within 7%, soft ones worst, but no intensity was compared with a measurement."}, "notes": ["By symmetry, the optical modes are 2A1g + 2Eg, seen in Raman spectra alone; 3A2u + 4Eu, seen in infrared spectra alone; and B2u, seen in neither.", "Only a few kinds of bond are examined in naming a mode's motion, so it may also stretch others.", "The lines are at their harmonic, transverse frequencies, and a negative one is imaginary. Stability away from Γ wasn't calculated. Intensities are areas, averaged over directions and for a mole of the formula as it's written. A relative one has the largest as 100, and is null where symmetry forbids the line. Brackets give the direction of the field that is absorbed. Only the main shares of the kinetic energy are given."], "caution": "Some of these results are doubtful; see the notes after them.", "structure": {"cell": {"a": 4.3, "c": 15.419}, "sites": [["La", "4e", 0, 0, 0.3863], ["Zr", "2a", 0, 0, 0], ["N", "4c", 0, 0.5, 0], ["Se", "4e", 0, 0, 0.1784]], "relaxed_in": "r²SCAN", "starting_structure": "a calculated one from the Alexandria database"}, "values": {"infrared_active_lines": 7, "strongest_line_cm-1": null, "as_calculated_for_the_unstable_structure": {"strongest_line_cm-1": null, "its_intensity_km_per_mol": null, "total_intensity_km_per_mol": 13087, "highest_polar_longitudinal_frequency_cm-1": 615, "lines": [{"frequency_cm-1": -150, "symmetry": "Eu (⊥ c)", "relative_intensity": 100, "raman_active": false, "kinetic_energy": "N 94%"}, {"frequency_cm-1": -110, "symmetry": "B2u", "relative_intensity": null, "raman_active": false, "kinetic_energy": "N 100%"}, {"frequency_cm-1": 79, "symmetry": "Eg", "relative_intensity": null, "raman_active": true, "kinetic_energy": "La 79%, Se 21%"}, {"frequency_cm-1": 102, "symmetry": "A2u (∥ c)", "relative_intensity": 12, "raman_active": false, "kinetic_energy": "La 48%, Se 37%"}, {"frequency_cm-1": 109, "symmetry": "Eu (⊥ c)", "relative_intensity": 9, "raman_active": false, "kinetic_energy": "Se 70%"}, {"frequency_cm-1": 127, "symmetry": "Eg", "relative_intensity": null, "raman_active": true, "kinetic_energy": "Se 79%, La 21%"}, {"frequency_cm-1": 156, "symmetry": "A1g", "relative_intensity": null, "raman_active": true, "kinetic_energy": "La 95%"}, {"frequency_cm-1": 163, "symmetry": "Eu (⊥ c)", "relative_intensity": 2, "raman_active": false, "kinetic_energy": "Zr 68%, La 31%"}, {"frequency_cm-1": 173, "symmetry": "A2u (∥ c)", "relative_intensity": 9, "raman_active": false, "kinetic_energy": "Zr 76%, Se 22%"}, {"frequency_cm-1": 198, "symmetry": "A1g", "relative_intensity": null, "raman_active": true, "kinetic_energy": "Se 95%"}, {"frequency_cm-1": 314, "symmetry": "A2u (∥ c)", "relative_intensity": 14, "raman_active": false, "kinetic_energy": "N 86%"}, {"frequency_cm-1": 521, "symmetry": "Eu (⊥ c)", "relative_intensity": 55, "raman_active": false, "kinetic_energy": "N 99%", "motion": "stretches Zr–N"}]}}, "ground_state": {"method": "r²SCAN", "program": "dft", "energy_above_hull_meV_per_atom": 39, "magnetic_order": "none"}, "notes_on_the_results": {"notes": ["The mode at 150i cm⁻¹ would give the strongest line if its frequency were real. No line or strength counts as a value, since the structure is unstable.", "The Born charges, as means over directions and each element's atoms, are 4.16 for La, 6.67 for Zr, −4.76 for N and −2.73 for Se. A line's dipole needn't follow from the mean Born charges, since their principal values run from 4.96 to 7.52 for Zr and from −6.71 to −3.29 for N.", "An imaginary frequency means that in r²SCAN the crystal would distort along that vibration. Moving the atoms along the vibration at 150i cm⁻¹ would lower the space group to Imm2 or Fmm2, or further, depending on how its components are combined.", "The remaining notes are on the crystal's structure and ground state.", "At its size, the gap in r²SCAN is typically 20 to 40% too narrow, by our tests, and can be under half the real one."]}, "run_times": {"this_property": ["r²SCAN DFPT Γ-point phonons, permittivity and Born charges with their ground state (7 atoms, 147 k-points, 10×10×10 k-mesh for the density and further k-points of its own for the field's response): 28 s on 16 vCPUs (AMD EPYC)."]}}